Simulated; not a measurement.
{"formula": "C3H5N3O5Sr", "space_group": "Ima2", "property": "orbital make-up of the electronic states", "method": {"name": "r²SCAN+rVV10, with Löwdin's projections of the states", "program": "our DFT code", "known_error": "In our tests on 61 crystals, our DFT code and VASP agreed within 0.05 eV on a centre and 1 point on a share nine times in ten, but another choice of orbitals often changes a share by 10 to 60% of itself, and typically moves a centre by 0.1 eV, or by 0.3 for an early metal's d and 0.7 for a metal's p."}, "notes": ["Our DFT code projects the states on free atoms' orbitals, made orthogonal by Löwdin's method, and our own script averages over energy, so counts and shares are approximate.", "A shell's centre is the mean energy of the middle 80% of its filled states, over all its element's atoms, and its marks are the means around their 10% and 90% points. Its count includes its share of the bonds, so a formally empty shell has one too.", "What a shell has below the lowest energy that is counted, as in the 2s bands of N, O and F, is left out, so its count can be short.", "Energies are from the valence-band top, and states are counted down to −12 eV. A shell may have gaps between its marks, so its centre is a mean and needn't be a level. Weight in a distant band can pull a mark far out, and the centre too.", "The shares of the highest filled and the lowest empty state are means over any states that are degenerate with them. Those within 0.3 eV can differ, since a flatter band nearby can outweigh that state.", "The rest of the states lies in shells that aren't named, such as most elements' outer s, or in no orbital, as between the atoms. Most metals' empty p shells aren't projected on, so their neighbours' counts and shares take in part of that weight.", "The empty d shell of Sr is projected on for the shares, and not for the counts.", "The d shell of Sr is wide enough to take in part of the neighbours' states, so its weight in the filled states can be too high.", "The remaining notes are on the crystal's structure and ground state.", "The gap in r²SCAN+rVV10 is typically 20 to 30% too narrow, by our tests."], "values": {"filled_shells": {"C 2p": {"electrons_per_atom": 1.8, "centre_eV": -6.12, "lower_mark_eV": -9.9, "upper_mark_eV": -3.2}, "O 2p": {"electrons_per_atom": 4.9, "centre_eV": -2.96, "lower_mark_eV": -6.8, "upper_mark_eV": -0.4}, "N 2p": {"electrons_per_atom": 3.9, "centre_eV": -3.88, "lower_mark_eV": -10.0, "upper_mark_eV": -0.2}, "H 1s": {"electrons_per_atom": 0.4, "centre_eV": -6.88, "lower_mark_eV": -8.5, "upper_mark_eV": -3.9}}, "shares_within_0.3_eV_of_the_valence_band_top_percent": {"O 2p": 53, "N 2p": 41, "C 2p": 2, "Sr 4d": 1, "the rest": 2}, "shares_within_0.3_eV_of_the_conduction_band_bottom_percent": {"C 2p": 58, "O 2p": 25, "N 2p": 10, "Sr 4d": 1, "H 1s": 1, "the rest": 4}, "shares_of_the_highest_filled_state_percent": {"N 2p": 56, "O 2p": 37, "C 2p": 2, "the rest": 4}, "shares_of_the_lowest_empty_state_percent": {"C 2p": 59, "O 2p": 26, "N 2p": 9, "Sr 4d": 1, "H 1s": 1, "the rest": 3}}, "structure": {"cell": {"a": 14.45, "b": 6.94, "c": 6.115}, "sites": [["Sr", "4a", 0, 0, -0.0001], ["C", "4b", 0.25, 0.0311, 0.1386], ["C", "8c", 0.1669, 0.1828, 0.6345], ["O", "4b", 0.25, 0.6505, 0.6593], ["O", "8c", 0.0746, 0.6942, 0.8454], ["O", "8c", 0.0924, 0.0891, 0.6404], ["N", "4b", 0.25, 0.0852, 0.6352], ["N", "8c", 0.1673, 0.1251, 0.1301], ["H", "4b", 0.25, 0.5617, 0.1407], ["H", "8c", 0.0794, 0.5934, 0.9587], ["H", "8c", 0.137, 0.6981, 0.7811]], "relaxed_in": "r²SCAN+rVV10", "starting_structure": "a calculated one from the Open Quantum Materials Database"}, "ground_state": {"method": "r²SCAN+rVV10", "program": "our DFT code", "energy_above_hull_meV_per_atom": 31, "magnetic_order": "none"}, "run_times": {"this_property": ["Our DFT code, r²SCAN+rVV10 single point with density of states, 2 runs (34 atoms, 5×5×5 k-mesh, 10×10×10 k-mesh for the density of states): 56 s to 2.2 min each on 16 vCPUs.", "Of these, the runs added for the analysis of the shells (methods run: r²SCAN+rVV10) used 15 vCPU-minutes.", "Of these, the runs added for the analysis of the band edges (methods run: r²SCAN+rVV10) used 35 vCPU-minutes.", "A calculation may also rest on runs that weren't added for it."]}}